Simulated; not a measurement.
{"material": "amorphous SiO₂/largely crystalline HfO₂ with an oxide layer of 50% Ca and 50% Pb", "family": "dipole layers between amorphous silica and largely crystalline hafnia", "design": {"dopant": "Ca", "codopant": "Pb", "share": 50}, "added_cations_1e14_per_cm2": {"Ca": 3.63, "Pb": 3.63}, "method": "Learned potentials made this structure. NEP89 quenched the two films, and PET-MAD relaxed them, and then, with every mass set to 25 u, melted the middle of the stack at 5000 K, held it at 3200 K for 4.5 ps, cooled it to 1400 K in 9 ps and then to 100 K, and relaxed it. r²SCAN at 500 eV (PAW, Γ point, dipole correction) then relaxed it for up to 12 steps, towards 0.12 eV/Å. Atoms tagged 0 stayed where the potentials put them, and those tagged 2 moved as one body. The undoped stacks' and crystalline oxides' values were calculated beforehand in the DFT code, with the same PAW files. A threshold shift is the vacuum step of a blank, which is the same stack with a layer of HfO₂, less this stack's.", "check_against_measurements": "This method missed its check: for six elements, differences between mean shifts were 0.32 V off, where 0.25 was allowed and predicting no change gives 0.44. That supports a large change's direction, and not its size. The other quantities are unchecked. No measured shift was compared for Ca. No measured shift was compared for Pb.", "limits": "There is no silicon channel, gate metal or fixed charge, and the layer was put at the interface by hand. The potentials have no explicit long-range electrostatics. PET-MAD's energies favour large dipoles more than r²SCAN's do, so it probably exaggerates differences between layers. The slab's free faces can set its gap. The melt's height is fixed by an assumed volume for each oxide, which the added thickness mostly repeats.", "note": "This is one small glass. Its step scatters from glass to glass by 0.6 to 1.2 V, depending on the layer, so only the mean of many is a prediction. A state's shares are as the DFT code divides it among the atoms, and another division would give other shares.", "zero_of_the_shifts": "The blank only adds HfO₂ to HfO₂, which should shift nothing, yet its vacuum step lies 0.26 ± 0.05 V from that of the stack with no layer, for an unknown cause. So the zero of these shifts is unsure by about that much, and those from the blank were mostly more negative than the measured ones.", "threshold_shift_of_all_cells_V": {"mean": -0.841, "standard_error": 0.073, "cells": 128, "mean_from_the_stack_with_no_layer": -0.576}, "r2SCAN": {"vacuum_step_hafnia_less_silica_eV": -0.426, "slab_gap_eV": 3.873, "highest_filled_state_shares": {"O": 0.95, "Si": 0.0, "Hf": 0.04, "Ca": 0.0, "Pb": 0.01}, "lowest_empty_state_shares": {"O": 0.36, "Si": 0.02, "Hf": 0.02, "Ca": 0.02, "Pb": 0.58}, "threshold_shift_V": -0.957, "largest_force_left_eV_per_angstrom": 0.823, "dopants": {"Ca": {"effective_coordination_number": 4.61, "oxygen_bond_angstrom": 2.325, "share_of_its_oxygens_on_Si": 0.5, "share_of_its_oxygens_on_Hf": 0.67}, "Pb": {"effective_coordination_number": 3.42, "oxygen_bond_angstrom": 2.339, "share_of_its_oxygens_on_Si": 0.6, "share_of_its_oxygens_on_Hf": 0.53}}, "Si_O_Si_bridges": 41, "oxygens_on_one_Si": 14, "O_O_bonds": 0}, "structure_from_the_learned_potentials": {"cell_angstrom": [10.5, 10.5, 29.0], "elements": "O O O O O O O O Si O Si O O O Si O Si O O Si O Si O O Si Si Si O O O Si O O O Si O Si O O O Si O O O O O O O O Si Si Si Si O Si O O O O Si O O Si O Si O Si O O O Si Si Hf O O Hf Hf O O O O Hf O O O O O Hf O Hf O O O O Hf O O Hf O Hf O Hf O O O O O O Hf O O O O Hf Hf Hf O Hf O O Hf O O O Hf O Hf O O O Hf Hf O O Hf O Hf O O O Hf O Hf O O O Ca Pb Ca Pb O Pb O O Pb O Ca O O Ca", "tags": "0010101011011011001010000001111001010101011010001010001011110011101010112121222212122121111211212112121222112222121121221121221221221121111212111111111111111111", "positions_angstrom": [[5.346, 7.885, 5.442], [6.791, 5.822, 5.842], [9.932, 9.273, 12.711], [0.037, 2.566, 6.658], [6.186, 6.064, 11.97], [3.437, 4.273, 8.076], [8.664, 5.232, 12.336], [1.665, 0.792, 5.689], [3.55, 8.734, 11.298], [8.587, 9.962, 10.314], [1.586, 2.216, 6.452], [7.151, 4.775, 9.631], [10.089, 7.886, 10.583], [2.336, 8.826, 7.188], [8.261, 0.799, 9.449], [1.568, 3.112, 9.82], [7.77, 0.373, 6.29], [4.191, 5.452, 5.818], [2.834, 1.996, 13.16], [1.474, 7.513, 7.664], [4.864, 6.662, 15.578], [8.383, 5.905, 6.112], [7.542, 0.557, 7.886], [5.347, 9.317, 7.638], [9.937, 8.491, 5.902], [5.214, 8.133, 8.752], [2.143, 9.734, 5.827], [0.979, 1.014, 11.409], [4.954, 8.328, 12.018], [3.926, 8.61, 9.691], [9.081, 8.851, 11.414], [5.153, 6.782, 7.837], [8.458, 3.424, 7.977], [9.742, 1.581, 9.477], [2.932, 2.97, 8.891], [3.088, 10.148, 11.958], [5.375, 6.476, 6.24], [7.696, 8.207, 11.988], [8.534, 5.994, 7.737], [2.253, 7.779, 11.569], [9.028, 3.075, 6.479], [4.378, 4.493, 14.028], [9.797, 4.961, 9.781], [8.937, 9.77, 5.991], [0.691, 5.797, 11.6], [9.098, 7.178, 5.365], [3.725, 9.862, 5.386], [1.899, 6.135, 6.884], [6.365, 7.847, 9.839], [8.52, 4.809, 8.847], [6.306, 7.581, 11.459], [2.922, 4.879, 6.646], [5.168, 9.394, 6.009], [10.449, 7.977, 7.356], [0.52, 5.284, 15.139], [0.84, 8.941, 5.122], [7.087, 1.634, 10.134], [10.198, 3.22, 11.585], [0.655, 4.035, 14.113], [0.372, 2.205, 10.494], [6.382, 10.398, 5.576], [2.355, 1.893, 7.838], [1.013, 7.144, 10.724], [4.194, 2.54, 9.779], [5.354, 5.174, 15.067], [8.192, 1.866, 5.782], [2.019, 0.706, 12.661], [2.261, 3.598, 5.854], [1.592, 7.066, 9.209], [8.988, 4.465, 5.627], [9.898, 4.805, 11.404], [7.088, 4.931, 12.724], [4.045, 2.455, 23.452], [1.65, 7.752, 20.254], [2.756, 4.208, 23.822], [3.046, 6.954, 16.416], [1.379, 4.207, 22.352], [0.257, 9.458, 22.056], [8.037, 5.951, 21.862], [8.031, 9.452, 21.861], [5.618, 4.18, 16.333], [4.041, 9.455, 23.453], [7.037, 5.655, 18.066], [5.51, 5.956, 22.055], [5.196, 7.706, 23.874], [6.772, 4.203, 20.203], [2.783, 9.456, 21.87], [5.438, 4.211, 18.415], [1.501, 4.28, 20.187], [0.423, 4.522, 18.404], [1.126, 0.234, 13.984], [8.001, 7.704, 23.814], [6.875, 0.742, 20.284], [6.703, 3.42, 12.431], [1.378, 7.708, 22.354], [9.071, 0.983, 18.855], [2.75, 0.706, 23.824], [3.294, 9.329, 19.723], [4.299, 5.957, 18.047], [4.047, 5.955, 23.45], [2.198, 8.181, 15.124], [6.63, 4.207, 22.347], [4.894, 9.881, 18.746], [10.442, 7.708, 23.878], [5.197, 4.206, 23.875], [2.753, 7.708, 23.826], [9.596, 1.632, 16.032], [9.24, 3.984, 19.362], [9.29, 9.455, 23.445], [2.787, 5.959, 21.869], [0.259, 2.458, 22.056], [5.506, 9.458, 22.057], [1.506, 2.878, 17.963], [9.292, 2.457, 23.446], [0.321, 8.66, 14.659], [9.27, 10.393, 17.036], [5.193, 0.707, 23.877], [2.742, 2.586, 19.592], [8.0, 0.708, 23.81], [10.44, 0.707, 23.874], [0.622, 7.916, 18.502], [2.642, 8.462, 17.96], [8.003, 4.209, 23.823], [7.228, 7.714, 20.053], [6.623, 0.708, 22.345], [8.034, 2.465, 21.862], [7.993, 9.627, 19.707], [0.262, 5.959, 22.061], [10.444, 4.205, 23.876], [2.246, 0.664, 20.027], [1.376, 0.707, 22.352], [9.291, 5.955, 23.448], [6.942, 2.682, 18.006], [9.803, 6.402, 18.804], [6.626, 7.707, 22.344], [4.037, 4.266, 19.95], [3.117, 6.074, 19.763], [6.912, 5.212, 14.372], [4.314, 7.623, 20.131], [2.785, 2.454, 21.87], [8.108, 5.818, 19.697], [5.507, 2.458, 22.057], [7.983, 2.39, 19.68], [9.016, 9.698, 15.124], [9.837, 9.165, 19.275], [1.734, 6.091, 18.134], [5.799, 7.714, 18.196], [2.675, 4.232, 12.733], [1.208, 2.399, 15.663], [5.474, 1.754, 11.806], [7.518, 9.565, 17.722], [5.488, 0.858, 17.239], [2.063, 5.443, 15.642], [0.233, 9.008, 16.77], [9.256, 0.892, 13.736], [10.375, 6.7, 14.679], [6.122, 3.129, 8.774], [4.288, 2.395, 18.33], [10.183, 4.654, 16.444], [7.944, 4.003, 16.323]]}, "structure_after_r2SCAN": {"cell_angstrom": [10.5, 10.5, 29.0], "elements": "O O O O O O O O Si O Si O O O Si O Si O O Si O Si O O Si Si Si O O O Si O O O Si O Si O O O Si O O O O O O O O Si Si Si Si O Si O O O O Si O O Si O Si O Si O O O Si Si Hf O O Hf Hf O O O O Hf O O O O O Hf O Hf O O O O Hf O O Hf O Hf O Hf O O O O O O Hf O O O O Hf Hf Hf O Hf O O Hf O O O Hf O Hf O O O Hf Hf O O Hf O Hf O O O Hf O Hf O O O Ca Pb Ca Pb O Pb O O Pb O Ca O O Ca", "tags": "0010101011011011001010000001111001010101011010001010001011110011101010112121222212122121111211212112121222112222121121221121221221221121111212111111111111111111", "positions_angstrom": [[5.346, 7.885, 5.442], [6.791, 5.822, 5.842], [10.012, 9.494, 12.658], [0.037, 2.566, 6.658], [6.168, 6.218, 11.799], [3.437, 4.273, 8.076], [8.605, 5.064, 12.157], [1.665, 0.792, 5.689], [3.585, 8.72, 11.23], [8.709, 9.944, 10.206], [1.586, 2.216, 6.452], [7.233, 4.898, 9.731], [10.099, 7.855, 10.685], [2.336, 8.826, 7.188], [8.285, 0.783, 9.409], [1.541, 3.221, 9.729], [7.77, 0.373, 6.29], [4.191, 5.452, 5.818], [3.049, 2.152, 12.628], [1.474, 7.513, 7.664], [4.924, 6.594, 14.932], [8.383, 5.905, 6.112], [7.542, 0.557, 7.886], [5.347, 9.317, 7.638], [9.937, 8.491, 5.902], [5.214, 8.133, 8.752], [2.143, 9.734, 5.827], [1.079, 1.011, 11.126], [5.007, 8.457, 11.976], [3.897, 8.47, 9.647], [9.158, 8.96, 11.426], [5.153, 6.782, 7.837], [8.458, 3.424, 7.977], [9.734, 1.625, 9.378], [2.932, 2.97, 8.891], [3.231, 10.24, 11.637], [5.375, 6.476, 6.24], [7.745, 8.342, 12.0], [8.534, 5.994, 7.737], [2.27, 7.817, 11.597], [9.028, 3.075, 6.479], [4.212, 3.962, 14.47], [9.86, 4.916, 9.702], [8.937, 9.77, 5.991], [0.746, 5.745, 11.557], [9.098, 7.178, 5.365], [3.725, 9.862, 5.386], [1.899, 6.135, 6.884], [6.429, 8.015, 9.793], [8.52, 4.809, 8.847], [6.375, 7.751, 11.406], [2.922, 4.879, 6.646], [5.168, 9.394, 6.009], [10.449, 7.977, 7.356], [0.902, 5.649, 14.992], [0.84, 8.941, 5.122], [7.144, 1.566, 10.193], [10.268, 3.187, 11.53], [1.14, 4.392, 13.975], [0.388, 2.239, 10.346], [6.382, 10.398, 5.576], [2.355, 1.893, 7.838], [1.034, 7.145, 10.742], [4.129, 2.46, 9.809], [5.379, 5.033, 14.885], [8.192, 1.866, 5.782], [2.201, 0.825, 12.297], [2.261, 3.598, 5.854], [1.58, 7.086, 9.218], [8.988, 4.465, 5.627], [9.954, 4.766, 11.318], [6.961, 4.891, 12.3], [4.84, 3.254, 23.267], [2.366, 8.516, 20.073], [3.551, 5.007, 23.637], [3.518, 7.382, 16.143], [2.175, 5.005, 22.167], [1.053, 10.256, 21.87], [8.832, 6.749, 21.676], [8.827, 10.25, 21.676], [6.037, 4.616, 16.302], [4.837, 10.254, 23.268], [7.701, 6.443, 17.857], [6.306, 6.754, 21.869], [5.991, 8.504, 23.688], [7.506, 4.993, 20.02], [3.579, 10.254, 21.684], [6.128, 4.98, 18.321], [2.233, 5.06, 19.998], [1.098, 5.201, 18.216], [1.476, 0.322, 13.654], [8.797, 8.502, 23.628], [7.607, 1.54, 20.088], [6.15, 3.596, 11.818], [2.174, 8.506, 22.169], [9.766, 1.722, 18.654], [3.546, 1.504, 23.639], [3.927, 10.118, 19.491], [4.991, 6.745, 17.787], [4.843, 6.754, 23.265], [2.592, 8.487, 14.821], [7.426, 5.005, 22.162], [5.488, 10.705, 18.506], [11.237, 8.506, 23.692], [5.993, 5.004, 23.69], [3.549, 8.507, 23.64], [10.837, 1.89, 15.87], [10.011, 4.753, 19.334], [10.085, 10.254, 23.26], [3.582, 6.758, 21.684], [1.055, 3.256, 21.871], [6.301, 10.256, 21.872], [2.298, 3.632, 17.813], [10.087, 3.255, 23.26], [0.67, 8.987, 14.459], [10.061, 10.896, 16.924], [5.989, 1.505, 23.692], [3.478, 3.358, 19.471], [8.796, 1.506, 23.625], [11.236, 1.505, 23.689], [1.335, 8.574, 18.312], [3.272, 9.178, 17.737], [8.798, 5.007, 23.638], [7.984, 8.497, 19.889], [7.418, 1.506, 22.16], [8.829, 3.263, 21.677], [8.754, 10.445, 19.556], [1.058, 6.757, 21.876], [11.24, 5.003, 23.691], [2.907, 1.452, 19.887], [2.172, 1.505, 22.167], [10.087, 6.753, 23.263], [7.741, 3.549, 17.804], [10.489, 7.094, 18.575], [7.421, 8.506, 22.159], [4.76, 5.1, 19.802], [3.83, 6.874, 19.562], [6.79, 4.948, 13.967], [5.013, 8.438, 19.906], [3.581, 3.252, 21.685], [8.813, 6.588, 19.508], [6.303, 3.256, 21.871], [8.744, 3.171, 19.473], [9.465, 10.148, 15.116], [10.583, 9.958, 18.93], [2.42, 6.771, 17.96], [6.457, 8.579, 18.109], [3.047, 4.442, 12.568], [2.271, 3.08, 15.599], [5.441, 1.516, 11.854], [8.153, 10.323, 17.636], [6.291, 1.684, 17.096], [2.384, 5.846, 15.627], [0.797, 9.309, 16.51], [9.827, 1.402, 13.816], [10.687, 6.997, 14.452], [6.098, 3.222, 9.159], [5.112, 3.096, 18.371], [10.572, 5.1, 16.327], [8.299, 5.093, 16.048]]}, "run_times": ["melt and quench of 2 cells with the learned potential PET-MAD, 64 runs (160 atoms): 2,418 to 5,605 s each on 4 vCPUs (AMD EPYC, Intel Xeon).", "r²SCAN relaxation, 128 runs (160 atoms): 101 to 1,026 s each on 16 vCPUs (AMD EPYC, Intel Xeon).", "HSE06 single point, 4 runs (160 atoms): 413 to 654 s each on 16 vCPUs (AMD EPYC)."]}